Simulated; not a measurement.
{"series": "Pd in place of Al at the grain boundaries of CuAl2 (θ phase)", "what_changes": "the boundary", "about": "These values are gathered from the members' own records, and the series may have further members that aren't given here. A pair of members is compared in the methods that have both. The methods disagree on it if two put it in opposite orders, each by more than any stated margin, and it's otherwise too close to tell if one is within that margin. Signs are counted likewise. A percentage is null where the mean size is within the margin. Agreement between methods doesn't show that they're right.", "quantities": [{"quantity": "segregation energy, in eV: the guest's lowest form at the boundary less its lowest in the bulk, so negative where it's bound", "methods_and_checks": ["r²SCAN relaxations, from a learned potential's search, with the other methods as single points on those structures, scaled to their own lattices. They're at 0 K, with one guest in a small periodic cell. A guest is kept to its named sort of site, in the bulk too, though it may prefer another. In our tests on 6 cases in conducting compounds, twice the area moved the lowest segregation energy by 0.03 eV on average (3% of the mean size, and at most 0.05 eV), and the change in the work of separation by 0.02 eV on average (2% of the mean size, and at most 0.03 eV). Harder searches on other potentials found a form over 0.05 eV lower, in the bulk or at the boundary, in 1 of 20 random cases, and on the faces in 1 of 20. The wider cells were of NiAl, RuAl and TiN, the searches were in those, ZrN and TaN, and neither had a silicide or an antisite. Too few measurements could be compared to pass or fail our segregation energies in conducting compounds. Against the only one, a loosely measured free energy in NiAl, r²SCAN bound the guest too strongly, by 438% of the measured size."], "members": [{"member": "(112)[1-10] symmetric tilt boundary", "r²SCAN": -0.77, "PBEsol": -0.81, "RPBE": -0.75}, {"member": "(211) twin boundary", "r²SCAN": -0.69, "PBEsol": -0.59, "RPBE": -0.63}], "agreement": {"margin": 0.05, "all methods": {"on_each_member's_sign": {"agree": 2, "disagree": 0}, "on_each_pair's_order": {"agree": 1, "disagree": 0}}, "PBEsol against r²SCAN": {"on_each_member's_sign": {"agree": 2, "disagree": 0}, "on_each_pair's_order": {"agree": 1, "disagree": 0}, "mean_difference": 0.03, "mean_absolute_difference_as_percent_of_the_mean_size": 9.6, "mean_absolute_difference_in_changes_between_members_as_percent_of_their_mean_size": 175.0}, "RPBE against r²SCAN": {"on_each_member's_sign": {"agree": 2, "disagree": 0}, "on_each_pair's_order": {"agree": 1, "disagree": 0}, "mean_difference": 0.04, "mean_absolute_difference_as_percent_of_the_mean_size": 5.5, "mean_absolute_difference_in_changes_between_members_as_percent_of_their_mean_size": 50.0}}}, {"quantity": "change in the ideal work of separation, in eV for each guest, when the boundary is parted into two free faces, with the guest in its lowest form on or just under either face", "methods_and_checks": ["r²SCAN relaxations, from a learned potential's search, with the other methods as single points on those structures, scaled to their own lattices. They're at 0 K, with one guest in a small periodic cell. A guest is kept to its named sort of site, in the bulk too, though it may prefer another. In our tests on 6 cases in conducting compounds, twice the area moved the lowest segregation energy by 0.03 eV on average (3% of the mean size, and at most 0.05 eV), and the change in the work of separation by 0.02 eV on average (2% of the mean size, and at most 0.03 eV). Harder searches on other potentials found a form over 0.05 eV lower, in the bulk or at the boundary, in 1 of 20 random cases, and on the faces in 1 of 20. The wider cells were of NiAl, RuAl and TiN, the searches were in those, ZrN and TaN, and neither had a silicide or an antisite. Too few measurements could be compared to pass or fail our changes to cohesion in conducting compounds. r²SCAN had the right sign for 0 of 2 guests that mechanical tests find to strengthen NiAl's boundaries, or for 2 of 2 with the guest left where the cut finds it. No other compound was checked."], "members": [{"member": "(112)[1-10] symmetric tilt boundary", "note": "Relaxed again without the guest, the host of the lowest form on the faces ends in another form, 0.13 eV below the clean parted cell in r²SCAN. The guest's energies there count from that host. If it takes that form only once the guest has gone, they're too high by as much. Relaxed again without the guest, the host of the form that the cut leaves ends in another form, 0.11 eV below the clean parted cell in r²SCAN. The guest's energies there count from that host. If it takes that form only once the guest has gone, they're too high by as much. So its faces are metastable, and the value of a guest that disturbs them is unsure by up to about 0.7 eV.", "r²SCAN": -0.06, "PBEsol": 0.03, "RPBE": -0.17}, {"member": "(211) twin boundary", "r²SCAN": -0.02, "PBEsol": -0.01, "RPBE": -0.09}], "agreement": {"margin": 0.05, "all methods": {"on_each_member's_sign": {"agree": 0, "disagree": 0, "too_close_to_tell": 2}, "on_each_pair's_order": {"agree": 0, "disagree": 0, "too_close_to_tell": 1}}, "PBEsol against r²SCAN": {"on_each_member's_sign": {"agree": 0, "disagree": 0, "too_close_to_tell": 2}, "on_each_pair's_order": {"agree": 0, "disagree": 0, "too_close_to_tell": 1}, "mean_difference": 0.05, "mean_absolute_difference_as_percent_of_the_mean_size": null, "mean_absolute_difference_in_changes_between_members_as_percent_of_their_mean_size": null}, "RPBE against r²SCAN": {"on_each_member's_sign": {"agree": 1, "disagree": 0, "too_close_to_tell": 1}, "on_each_pair's_order": {"agree": 0, "disagree": 0, "too_close_to_tell": 1}, "mean_difference": -0.09, "mean_absolute_difference_as_percent_of_the_mean_size": null, "mean_absolute_difference_in_changes_between_members_as_percent_of_their_mean_size": null}}}]}